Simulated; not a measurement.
{"material": "amorphous SiO₂/largely crystalline HfO₂ with an oxide layer of 75% Sc and 25% C", "family": "dipole layers between amorphous silica and largely crystalline hafnia", "design": {"dopant": "Sc", "codopant": "C", "share": 25}, "added_cations_1e14_per_cm2": {"C": 1.81, "Sc": 5.44}, "method": "Learned potentials made this structure. NEP89 quenched the two films, and PET-MAD relaxed them, and then, with every mass set to 25 u, melted the middle of the stack at 5000 K, held it at 3200 K for 4.5 ps, cooled it to 1400 K in 9 ps and then to 100 K, and relaxed it. r²SCAN at 500 eV (PAW, Γ point, dipole correction) then relaxed it for up to 12 steps, towards 0.12 eV/Å. Atoms tagged 0 stayed where the potentials put them, and those tagged 2 moved as one body. The undoped stacks' and crystalline oxides' values were calculated beforehand in the DFT code, with the same PAW files. A threshold shift is the vacuum step of a blank, which is the same stack with a layer of HfO₂, less this stack's. In trials with C alone, no chain of bonds joined the silica to the hafnia in 12 of 16 cells. The shift of such a cell is that of two separate faces with the oxide between them, and not of a bonded gate stack. About half of the carbon was free CO₂.", "check_against_measurements": "This method missed its check: for six elements, differences between mean shifts were 0.32 V off, where 0.25 was allowed and predicting no change gives 0.44. That supports a large change's direction, and not its size. The other quantities are unchecked. No measured shift was compared for C. Measured with Sc alone, in other stacks: −0.05 V for a whole film of its oxide, with fixed charge taken out (Adachi et al., ECS Transactions 11(4), 157, 2007).", "limits": "There is no silicon channel, gate metal or fixed charge, and the layer was put at the interface by hand. The potentials have no explicit long-range electrostatics. PET-MAD's energies favour large dipoles more than r²SCAN's do, so it probably exaggerates differences between layers. The slab's free faces can set its gap. The melt's height is fixed by an assumed volume for each oxide, which the added thickness mostly repeats.", "note": "This is one small glass. Its step scatters from glass to glass by 0.6 to 1.2 V, depending on the layer, so only the mean of many is a prediction. A state's shares are as the DFT code divides it among the atoms, and another division would give other shares.", "zero_of_the_shifts": "The blank only adds HfO₂ to HfO₂, which should shift nothing, yet its vacuum step lies 0.26 ± 0.05 V from that of the stack with no layer, for an unknown cause. So the zero of these shifts is unsure by about that much, and those from the blank were mostly more negative than the measured ones. This layer's mean shift is negative from the blank and positive from the stack with no layer, so the calculation doesn't show which way it moves a threshold.", "threshold_shift_of_all_cells_V": {"mean": -0.112, "standard_error": 0.085, "cells": 128, "mean_from_the_stack_with_no_layer": 0.152}, "r2SCAN": {"vacuum_step_hafnia_less_silica_eV": -0.717, "slab_gap_eV": 4.117, "highest_filled_state_shares": {"O": 0.95, "Si": 0.01, "Hf": 0.03, "Sc": 0.01, "C": 0.0}, "lowest_empty_state_shares": {"O": 0.29, "Si": 0.02, "Hf": 0.22, "Sc": 0.46, "C": 0.01}, "threshold_shift_V": -0.249, "largest_force_left_eV_per_angstrom": 0.108, "dopants": {"C": {"effective_coordination_number": 2.97, "oxygen_bond_angstrom": 1.281, "share_of_its_oxygens_on_Si": 0.33, "share_of_its_oxygens_on_Hf": 0.0}, "Sc": {"effective_coordination_number": 4.12, "oxygen_bond_angstrom": 2.04, "share_of_its_oxygens_on_Si": 0.54, "share_of_its_oxygens_on_Hf": 0.38}}, "Si_O_Si_bridges": 38, "oxygens_on_one_Si": 20, "O_O_bonds": 0}, "HSE06_on_that_structure": {"vacuum_step_hafnia_less_silica_eV": -0.825, "slab_gap_eV": 5.2}, "structure_from_the_learned_potentials": {"cell_angstrom": [10.5, 10.5, 29.0], "elements": "O Si Si Si O O O Si O O O O O O O Si O O Si Si O O Si O O Si O O Si O Si O Si O Si O O O Si O O O O O Si Si O O O Si O O O O Si O O Si O O O O O Si O Si O Si Si Si O O O O Hf O O O Hf Hf O Hf O Hf Hf O O Hf O O O O Hf O O O O Hf Hf O O O Hf O O Hf O O O O Hf O Hf Hf O O Hf Hf Hf O O O O O O O O O Hf O O Hf Hf Hf Hf O O O O Hf O O O O Sc O C Sc O O Sc Sc O O O Sc C O O O Sc O O O O", "tags": "000101011001010100111011011100010111100000010000100101010111101011000101121212111112222212121112122222221121222112121211212212111121221211222111111111111111111111111", "positions_angstrom": [[7.743, 0.365, 5.5], [9.655, 6.299, 8.118], [7.18, 1.645, 6.375], [9.03, 7.654, 13.144], [1.966, 5.513, 5.702], [4.016, 7.627, 12.516], [10.245, 7.582, 7.334], [1.408, 8.807, 9.922], [6.432, 5.061, 13.053], [6.762, 8.245, 5.305], [7.498, 1.3, 7.953], [0.004, 2.892, 10.173], [8.402, 5.485, 7.468], [8.994, 8.814, 12.004], [0.429, 5.288, 8.04], [9.474, 2.432, 11.353], [3.124, 0.401, 6.726], [3.268, 7.054, 7.464], [4.589, 10.233, 14.435], [5.206, 4.283, 13.798], [7.245, 2.359, 18.828], [9.973, 4.476, 5.748], [8.795, 0.945, 15.227], [5.954, 0.863, 16.561], [5.882, 6.712, 7.293], [0.985, 8.436, 14.897], [10.38, 9.449, 9.917], [7.598, 9.941, 9.953], [1.796, 0.036, 7.596], [5.55, 1.588, 6.176], [4.544, 6.226, 8.051], [2.343, 9.333, 11.122], [3.195, 3.532, 8.143], [9.256, 6.303, 9.693], [2.947, 8.793, 12.487], [8.249, 3.427, 11.303], [9.311, 6.258, 12.318], [1.057, 1.199, 8.491], [6.973, 10.341, 8.502], [4.412, 6.795, 5.166], [4.245, 4.676, 7.668], [9.366, 8.758, 5.314], [4.045, 2.17, 8.251], [7.725, 2.155, 15.074], [7.913, 9.271, 5.894], [8.308, 4.665, 6.071], [7.144, 5.593, 5.267], [2.264, 9.379, 8.642], [1.922, 7.66, 15.947], [2.872, 6.86, 5.886], [5.365, 10.351, 8.144], [6.254, 5.199, 9.924], [7.734, 9.245, 7.543], [5.5, 3.34, 15.163], [6.051, 6.814, 5.681], [2.382, 3.584, 9.541], [7.751, 3.126, 6.045], [9.042, 9.85, 10.772], [2.173, 1.555, 11.034], [5.458, 8.895, 14.811], [1.738, 8.491, 13.466], [1.903, 3.441, 7.131], [1.336, 7.21, 10.165], [0.908, 4.65, 6.608], [4.413, 3.384, 12.751], [6.175, 1.856, 15.273], [0.64, 10.018, 6.625], [0.274, 8.526, 6.134], [4.538, 0.976, 7.293], [1.439, 2.214, 9.768], [1.712, 7.989, 5.496], [9.201, 0.863, 11.327], [3.509, 0.29, 15.464], [2.162, 5.824, 22.013], [1.762, 2.332, 19.438], [10.135, 2.329, 21.806], [6.141, 7.396, 20.11], [2.162, 9.325, 22.016], [5.158, 2.557, 19.638], [4.472, 5.648, 19.673], [10.159, 1.707, 15.46], [10.335, 5.947, 19.633], [5.842, 5.624, 18.043], [3.628, 9.323, 23.413], [6.292, 0.58, 22.311], [7.408, 2.332, 22.014], [4.88, 5.83, 21.829], [6.292, 7.578, 22.312], [0.652, 4.036, 20.132], [4.923, 0.577, 23.786], [3.764, 10.17, 13.002], [7.738, 4.08, 23.83], [10.322, 9.314, 19.742], [10.326, 2.152, 18.432], [3.446, 3.869, 19.814], [7.405, 9.33, 22.016], [0.673, 9.897, 15.439], [3.628, 2.323, 23.413], [8.885, 2.328, 23.394], [10.177, 7.579, 23.761], [7.737, 0.581, 23.829], [10.133, 5.828, 21.806], [3.627, 5.824, 23.411], [4.88, 9.329, 21.83], [8.615, 5.06, 19.06], [0.416, 0.64, 16.966], [2.48, 7.573, 23.829], [0.841, 9.373, 18.035], [2.48, 4.074, 23.829], [4.923, 7.575, 23.786], [1.048, 0.574, 22.294], [8.598, 0.072, 16.717], [2.179, 7.521, 17.917], [1.048, 4.073, 22.291], [0.992, 7.621, 20.203], [2.48, 0.573, 23.834], [7.36, 0.4, 18.413], [8.885, 5.827, 23.394], [3.869, 0.873, 17.366], [6.536, 9.006, 18.101], [10.178, 4.075, 23.762], [8.833, 0.111, 19.573], [10.176, 0.578, 23.762], [4.923, 4.077, 23.787], [3.589, 7.507, 19.645], [4.881, 2.33, 21.83], [5.928, 0.436, 19.985], [7.912, 7.312, 16.638], [4.959, 9.025, 19.586], [3.538, 1.271, 19.416], [2.163, 2.322, 22.015], [7.458, 6.825, 18.506], [1.047, 7.575, 22.291], [8.884, 9.328, 23.394], [7.41, 8.874, 15.619], [7.407, 5.829, 22.014], [0.716, 6.25, 17.967], [4.668, 2.846, 17.637], [7.738, 7.578, 23.828], [6.292, 4.079, 22.312], [10.133, 9.328, 21.806], [3.814, 9.47, 17.989], [1.028, 0.595, 20.228], [8.324, 10.192, 14.338], [3.246, 1.827, 12.616], [4.62, 5.557, 14.671], [5.744, 6.293, 10.281], [4.63, 4.745, 16.735], [6.252, 6.965, 11.237], [3.351, 5.794, 17.767], [9.016, 3.016, 19.562], [5.574, 7.027, 13.452], [2.046, 1.717, 17.401], [1.053, 4.443, 12.314], [6.007, 4.247, 20.282], [7.694, 5.254, 11.461], [0.913, 3.341, 12.913], [10.04, 7.782, 14.406], [1.818, 2.811, 13.626], [10.292, 2.651, 12.794], [0.31, 5.758, 10.833], [7.543, 7.651, 13.872], [9.044, 7.679, 19.432], [5.551, 1.0, 14.025], [4.682, 6.735, 9.631]]}, "structure_after_r2SCAN": {"cell_angstrom": [10.5, 10.5, 29.0], "elements": "O Si Si Si O O O Si O O O O O O O Si O O Si Si O O Si O O Si O O Si O Si O Si O Si O O O Si O O O O O Si Si O O O Si O O O O Si O O Si O O O O O Si O Si O Si Si Si O O O O Hf O O O Hf Hf O Hf O Hf Hf O O Hf O O O O Hf O O O O Hf Hf O O O Hf O O Hf O O O O Hf O Hf Hf O O Hf Hf Hf O O O O O O O O O Hf O O Hf Hf Hf Hf O O O O Hf O O O O Sc O C Sc O O Sc Sc O O O Sc C O O O Sc O O O O", "tags": "000101011001010100111011011100010111100000010000100101010111101011000101121212111112222212121112122222221121222112121211212212111121221211222111111111111111111111111", "positions_angstrom": [[7.743, 0.365, 5.5], [9.655, 6.299, 8.118], [7.18, 1.645, 6.375], [8.844, 7.875, 13.246], [1.966, 5.513, 5.702], [3.893, 7.845, 12.443], [10.245, 7.582, 7.334], [1.344, 8.909, 9.919], [6.271, 5.265, 13.017], [6.762, 8.245, 5.305], [7.498, 1.3, 7.953], [-0.07, 2.92, 10.069], [8.402, 5.485, 7.468], [8.943, 8.976, 12.053], [0.429, 5.288, 8.04], [9.41, 2.539, 11.268], [3.124, 0.401, 6.726], [3.268, 7.054, 7.464], [4.369, 10.468, 14.442], [5.004, 4.546, 13.736], [7.091, 2.72, 18.776], [9.973, 4.476, 5.748], [8.581, 1.193, 15.124], [5.778, 1.192, 16.476], [5.882, 6.712, 7.293], [0.832, 8.7, 14.849], [10.301, 9.516, 9.895], [7.544, 9.953, 9.962], [1.796, 0.036, 7.596], [5.55, 1.588, 6.176], [4.544, 6.226, 8.051], [2.201, 9.542, 11.113], [3.195, 3.532, 8.143], [9.252, 6.363, 9.697], [2.777, 8.966, 12.47], [8.205, 3.565, 11.265], [9.123, 6.463, 12.424], [1.057, 1.199, 8.491], [6.973, 10.341, 8.502], [4.412, 6.795, 5.166], [4.245, 4.676, 7.668], [9.366, 8.758, 5.314], [4.045, 2.17, 8.251], [7.516, 2.396, 14.889], [7.913, 9.271, 5.894], [8.308, 4.665, 6.071], [7.144, 5.593, 5.267], [2.264, 9.379, 8.642], [1.809, 8.022, 15.927], [2.872, 6.86, 5.886], [5.365, 10.351, 8.144], [6.244, 5.348, 9.912], [7.734, 9.245, 7.543], [5.292, 3.6, 15.088], [6.051, 6.814, 5.681], [2.386, 3.581, 9.532], [7.751, 3.126, 6.045], [8.987, 9.946, 10.774], [2.051, 1.67, 11.1], [5.242, 9.153, 14.827], [1.542, 8.559, 13.39], [1.903, 3.441, 7.131], [1.317, 7.327, 10.202], [0.908, 4.65, 6.608], [4.193, 3.664, 12.696], [5.974, 2.126, 15.149], [0.64, 10.018, 6.625], [0.274, 8.526, 6.134], [4.538, 0.976, 7.293], [1.388, 2.259, 9.759], [1.712, 7.989, 5.496], [9.092, 0.976, 11.27], [3.306, 0.609, 15.438], [1.975, 6.192, 21.929], [1.572, 2.673, 19.349], [9.948, 2.696, 21.722], [5.996, 7.763, 20.011], [1.976, 9.692, 21.932], [4.988, 2.923, 19.573], [4.294, 5.999, 19.595], [9.938, 1.982, 15.326], [10.172, 6.307, 19.56], [5.661, 5.949, 17.96], [3.441, 9.691, 23.329], [6.106, 0.948, 22.227], [7.221, 2.699, 21.93], [4.693, 6.197, 21.745], [6.106, 7.946, 22.228], [0.458, 4.382, 20.043], [4.736, 0.945, 23.702], [3.519, 10.345, 13.043], [7.552, 4.448, 23.746], [10.134, 9.676, 19.656], [10.15, 2.465, 18.343], [3.267, 4.236, 19.734], [7.218, 9.697, 21.932], [0.553, 10.212, 15.279], [3.441, 2.69, 23.329], [8.698, 2.696, 23.31], [9.99, 7.946, 23.677], [7.55, 0.949, 23.745], [9.947, 6.195, 21.722], [3.44, 6.191, 23.327], [4.693, 9.696, 21.746], [8.453, 5.388, 19.005], [0.27, 0.966, 16.816], [2.293, 7.94, 23.746], [0.617, 9.723, 17.925], [2.293, 4.441, 23.745], [4.737, 7.942, 23.703], [0.861, 0.941, 22.21], [8.438, 0.416, 16.67], [2.005, 7.876, 17.896], [0.861, 4.441, 22.208], [0.832, 7.992, 20.102], [2.293, 0.941, 23.75], [7.199, 0.784, 18.346], [8.698, 6.195, 23.31], [3.7, 1.244, 17.313], [6.381, 9.376, 17.918], [9.992, 4.443, 23.678], [8.623, 0.448, 19.54], [9.989, 0.946, 23.678], [4.737, 4.445, 23.704], [3.434, 7.872, 19.583], [4.694, 2.698, 21.746], [5.738, 0.785, 19.874], [7.741, 7.555, 16.601], [4.803, 9.371, 19.496], [3.355, 1.643, 19.35], [1.976, 2.69, 21.932], [7.308, 7.075, 18.465], [0.861, 7.942, 22.208], [8.697, 9.695, 23.31], [7.158, 9.17, 15.746], [7.22, 6.196, 21.931], [0.568, 6.574, 17.898], [4.507, 3.199, 17.58], [7.551, 7.946, 23.744], [6.106, 4.447, 22.228], [9.946, 9.696, 21.722], [3.645, 9.841, 17.939], [0.85, 0.936, 20.141], [8.064, 10.392, 14.34], [3.132, 2.016, 12.657], [4.451, 5.838, 14.601], [5.705, 6.437, 10.264], [4.434, 5.082, 16.662], [6.191, 7.14, 11.204], [3.187, 6.151, 17.708], [8.88, 3.349, 19.517], [5.451, 7.282, 13.401], [1.876, 2.057, 17.311], [0.91, 4.592, 12.319], [5.834, 4.62, 20.195], [7.604, 5.369, 11.495], [0.792, 3.474, 12.901], [9.873, 8.01, 14.487], [1.683, 2.991, 13.665], [10.224, 2.738, 12.708], [0.172, 6.076, 11.062], [7.35, 7.893, 13.915], [8.879, 8.014, 19.351], [5.28, 1.258, 13.94], [4.626, 6.811, 9.608]]}, "run_times": ["melt and quench of 2 cells with the learned potential PET-MAD, 64 runs (165 atoms): 2,082 to 5,912 s each on 4 vCPUs (AMD EPYC, Intel Xeon).", "r²SCAN relaxation, 128 runs (165 atoms): 123 to 1,053 s each on 16 vCPUs (AMD EPYC, Intel Xeon).", "HSE06 single point, 4 runs (165 atoms): 531 to 640 s each on 16 vCPUs (AMD EPYC, Intel Xeon)."]}